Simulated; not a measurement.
{"material": "Si₀.₉₆₈₇₅Sn₀.₀₃₁₂₅/Si₀.₁₅₆₂₅Ge₀.₈₄₃₇₅ on Ge(001)", "family": "junctions of silicon, germanium and tin", "design": {"substrate": "Ge", "face": "001", "first": "Si0.96875Sn0.03125", "second": "Si0.15625Ge0.84375"}, "junction": "Si₀.₉₆₈₇₅Sn₀.₀₃₁₂₅/Si₀.₁₅₆₂₅Ge₀.₈₄₃₇₅ on Ge(001)", "substrate": "Ge", "face": "001", "method": "VASP. Each layer is strained to the substrate's lattice and relaxed in r²SCAN+rVV10. Its band edges are HSE06's, plus the shift that spin–orbit coupling gives the valence edge in r²SCAN. A superlattice of the two, relaxed in r²SCAN, lines them up. An alloy's conduction edge is the centre of its lowest unfolded valley. Its valence edge comes from the centre of its cell's three top levels, split again by the standard three-band formula, with its parents' calculated splitting under this strain and the cell's own strength of spin–orbit coupling.", "check_against_measurements": {"summary": "Against 19 measured junctions on (001), the barrier for holes missed by 0.10 eV on average, which passed narrowly. Most were measured by only one laboratory each, 17 have pure silicon as one side, and only three differ in tin, by up to 10%. The four barriers for electrons all join silicon to alloys with at most 35% germanium, so those in germanium-rich or tin alloys are unchecked, as are junctions of germanium with its tin alloys, the (110) face and the gaps.", "properties": {"barrier for holes": {"bar": "met", "least_change_taken_as_resolved": "0.2 eV"}, "barrier for electrons": {"bar": "missed, with only four measured junctions against the six needed, though those were 0.05 eV off on average", "least_change_taken_as_resolved": "0.2 eV"}}}, "limits": "The atoms are at rest and the interfaces abrupt. Each layer is taken as coherent and uniform, whether or not it could be grown so. This method's gaps are mostly too small, by up to about 0.3 eV in cubic III–V compounds, 0.5 in cubic II–VI ones and 0.9 in ZnO, so it can close a narrow gap that is really open. Against the centre of the top levels in cells of 256 atoms, in r²SCAN without spin–orbit coupling, an alloy's valence edge was mostly within 0.04 eV, but up to 0.12 too low in alloys of very unlike anions, whose highest, partly localised level lay up to 0.18 above it. The small cell also mixes the valleys, so the conduction edge can lie 0.3 eV above the cell's lowest level, and is then uncertain by about 0.1.", "definition": "A barrier is the step in energy that a carrier meets in passing from the first layer into the second, as the mean of the superlattice's two interfaces. For electrons it is the second layer's conduction edge less the first's, and for holes the first layer's valence edge less the second's.", "barriers_eV": {"HSE06": {"electrons": 0.725, "holes": -0.322}, "HSE06 with spin–orbit coupling": {"electrons": 0.725, "holes": -0.381}}, "alignment_as_calculated": "of type II, with electrons in the first layer and holes in the second, whose edges lie 0.12 eV apart (within the method's error of touching)", "first_layer": {"material": "Si0.96875Sn0.03125", "cell": "one special quasirandom structure of 32 atoms", "unstrained_a_by_Vegards_law_A": 5.466, "mean_strain_in_plane_percent": 3.37, "strain_along_growth_axis_percent": -2.56, "mean_tensile_stress_in_plane_GPa": 5.5, "mean_bond_lengths_A": {"Si–Si": 2.392, "Si–Sn": 2.549}, "band_gap_eV": {"HSE06": 0.503, "HSE06 with spin–orbit coupling": 0.5}, "HSE06_valleys_above_conduction_edge_eV": {"Δ": [0.55, 0.55, 0.0], "X": [0.66, 0.66, 0.19], "L": [1.04, 1.04, 1.04, 1.04], "Γ": [2.24]}, "splitting_of_top_two_valence_bands_from_its_parents_under_this_strain_eV": 0.4, "small_cells_own_highest_level_above_the_valence_edge_eV": -0.036, "structure_before_relaxing": {"cell_A": [[7.99, 0.0, 0.0], [0.0, 7.99, 0.0], [0.0, 0.0, 10.597]], "symbols": ["Si", "Si", "Si", "Si", "Si", "Si", "Si", "Si", "Si", "Si", "Si", "Si", "Si", "Si", "Si", "Si", "Si", "Si", "Si", "Si", "Si", "Si", "Si", "Si", "Si", "Si", "Si", "Si", "Si", "Sn", "Si", "Si"], "positions_A": [[0.0, 0.0, 0.662], [1.998, 0.0, 1.987], [1.998, 1.998, 3.312], [0.0, 1.998, 4.636], [0.0, 0.0, 5.961], [1.998, 0.0, 7.285], [1.998, 1.998, 8.61], [0.0, 1.998, 9.935], [0.0, 3.995, 0.662], [1.998, 3.995, 1.987], [1.998, 5.993, 3.312], [0.0, 5.993, 4.636], [0.0, 3.995, 5.961], [1.998, 3.995, 7.285], [1.998, 5.993, 8.61], [0.0, 5.993, 9.935], [3.995, 0.0, 0.662], [5.993, 0.0, 1.987], [5.993, 1.998, 3.312], [3.995, 1.998, 4.636], [3.995, 0.0, 5.961], [5.993, 0.0, 7.285], [5.993, 1.998, 8.61], [3.995, 1.998, 9.935], [3.995, 3.995, 0.662], [5.993, 3.995, 1.987], [5.993, 5.993, 3.312], [3.995, 5.993, 4.636], [3.995, 3.995, 5.961], [5.993, 3.995, 7.285], [5.993, 5.993, 8.61], [3.995, 5.993, 9.935]]}, "structure_after_relaxing": {"cell_A": [[7.99, 0.0, 0.0], [0.0, 7.99, 0.0], [0.0, 0.0, 10.652]], "symbols": ["Si", "Si", "Si", "Si", "Si", "Si", "Si", "Si", "Si", "Si", "Si", "Si", "Si", "Si", "Si", "Si", "Si", "Si", "Si", "Si", "Si", "Si", "Si", "Si", "Si", "Si", "Si", "Si", "Si", "Sn", "Si", "Si"], "positions_A": [[0.02, -0.0, 0.694], [1.998, -0.0, 1.997], [1.998, 1.978, 3.301], [0.02, 1.983, 4.633], [0.005, 0.0, 5.992], [1.998, 0.0, 7.323], [1.998, 1.993, 8.654], [0.015, 1.977, 10.013], [-0.002, 3.995, 0.665], [1.998, 3.995, 1.992], [1.998, 6.012, 3.301], [0.02, 6.008, 4.633], [0.116, 3.995, 5.899], [1.998, 3.995, 7.32], [1.998, 5.997, 8.654], [0.015, 6.013, 10.013], [3.975, -0.0, 0.694], [5.993, 0.0, 2.002], [5.993, 2.0, 3.329], [3.975, 1.983, 4.633], [3.991, 0.0, 5.992], [5.993, -0.0, 7.326], [5.993, 1.881, 8.747], [3.98, 1.977, 10.013], [3.997, 3.995, 0.665], [5.993, 3.995, 1.997], [5.993, 5.991, 3.329], [3.975, 6.008, 4.633], [3.879, 3.995, 5.899], [5.993, 3.995, 7.323], [5.993, 6.109, 8.747], [3.98, 6.013, 10.013]]}}, "second_layer": {"material": "Si0.15625Ge0.84375", "cell": "one special quasirandom structure of 32 atoms", "unstrained_a_by_Vegards_law_A": 5.616, "mean_strain_in_plane_percent": 0.61, "strain_along_growth_axis_percent": -0.6, "mean_tensile_stress_in_plane_GPa": 1.0, "mean_bond_lengths_A": {"Ge–Ge": 2.449, "Si–Ge": 2.409, "Si–Si": 2.371}, "band_gap_eV": {"HSE06": 0.906, "HSE06 with spin–orbit coupling": 0.844}, "HSE06_valleys_above_conduction_edge_eV": {"L": [0.0, 0.01, 0.0, 0.01], "Δ": [0.13, 0.13, 0.0], "X": [0.24, 0.26, 0.14], "Γ": [0.35]}, "splitting_of_top_two_valence_bands_from_its_parents_under_this_strain_eV": 0.058, "small_cells_own_highest_level_above_the_valence_edge_eV": 0.003, "structure_before_relaxing": {"cell_A": [[7.99, 0.0, 0.0], [0.0, 7.99, 0.0], [0.0, 0.0, 11.168]], "symbols": ["Si", "Ge", "Ge", "Ge", "Si", "Ge", "Ge", "Ge", "Ge", "Ge", "Ge", "Ge", "Si", "Ge", "Ge", "Ge", "Ge", "Ge", "Si", "Si", "Ge", "Ge", "Ge", "Ge", "Ge", "Ge", "Ge", "Ge", "Ge", "Ge", "Ge", "Ge"], "positions_A": [[0.0, 0.0, 0.698], [1.998, 0.0, 2.094], [1.998, 1.998, 3.49], [0.0, 1.998, 4.886], [0.0, 0.0, 6.282], [1.998, 0.0, 7.678], [1.998, 1.998, 9.074], [0.0, 1.998, 10.47], [0.0, 3.995, 0.698], [1.998, 3.995, 2.094], [1.998, 5.993, 3.49], [0.0, 5.993, 4.886], [0.0, 3.995, 6.282], [1.998, 3.995, 7.678], [1.998, 5.993, 9.074], [0.0, 5.993, 10.47], [3.995, 0.0, 0.698], [5.993, 0.0, 2.094], [5.993, 1.998, 3.49], [3.995, 1.998, 4.886], [3.995, 0.0, 6.282], [5.993, 0.0, 7.678], [5.993, 1.998, 9.074], [3.995, 1.998, 10.47], [3.995, 3.995, 0.698], [5.993, 3.995, 2.094], [5.993, 5.993, 3.49], [3.995, 5.993, 4.886], [3.995, 3.995, 6.282], [5.993, 3.995, 7.678], [5.993, 5.993, 9.074], [3.995, 5.993, 10.47]]}, "structure_after_relaxing": {"cell_A": [[7.99, 0.0, 0.0], [0.0, 7.99, 0.0], [0.0, 0.0, 11.165]], "symbols": ["Si", "Ge", "Ge", "Ge", "Si", "Ge", "Ge", "Ge", "Ge", "Ge", "Ge", "Ge", "Si", "Ge", "Ge", "Ge", "Ge", "Ge", "Si", "Si", "Ge", "Ge", "Ge", "Ge", "Ge", "Ge", "Ge", "Ge", "Ge", "Ge", "Ge", "Ge"], "positions_A": [[-0.005, 0.009, 0.712], [1.97, 0.006, 2.082], [2.013, 1.993, 3.518], [-0.028, 1.998, 4.908], [-0.004, 0.005, 6.274], [1.973, 0.009, 7.64], [1.983, 1.993, 9.065], [-0.0, 1.969, 10.492], [-0.005, 3.986, 0.712], [1.997, 3.99, 2.106], [1.984, 5.998, 3.495], [-0.001, 5.993, 4.932], [-0.004, 3.99, 6.275], [1.969, 3.986, 7.647], [1.987, 5.997, 9.059], [-0.005, 6.021, 10.498], [4.0, 0.004, 0.703], [6.02, 0.032, 2.107], [5.979, 1.993, 3.517], [4.022, 1.993, 4.856], [4.001, 0.032, 6.251], [6.018, 0.004, 7.647], [6.007, 1.993, 9.065], [3.995, 1.997, 10.453], [3.999, 3.991, 0.703], [5.992, 3.963, 2.129], [6.006, 5.997, 3.495], [3.996, 5.997, 4.877], [4.0, 3.963, 6.251], [6.022, 3.991, 7.654], [6.003, 5.997, 9.059], [3.999, 5.993, 10.459]]}}, "superlattice_before_relaxing": {"cell_A": [[7.99, 0.0, 0.0], [0.0, 7.99, 0.0], [0.0, 0.0, 32.725]], "symbols": ["Si", "Si", "Si", "Si", "Si", "Si", "Si", "Si", "Si", "Si", "Si", "Si", "Si", "Si", "Si", "Si", "Si", "Si", "Si", "Si", "Si", "Si", "Si", "Si", "Si", "Si", "Si", "Si", "Si", "Sn", "Si", "Si", "Si", "Si", "Si", "Si", "Si", "Si", "Si", "Si", "Si", "Si", "Si", "Si", "Si", "Si", "Si", "Si", "Si", "Ge", "Ge", "Ge", "Si", "Ge", "Ge", "Ge", "Ge", "Ge", "Ge", "Ge", "Si", "Ge", "Ge", "Ge", "Ge", "Ge", "Si", "Si", "Ge", "Ge", "Ge", "Ge", "Ge", "Ge", "Ge", "Ge", "Ge", "Ge", "Ge", "Ge", "Si", "Ge", "Ge", "Ge", "Ge", "Ge", "Ge", "Ge", "Ge", "Ge", "Si", "Si", "Ge", "Ge", "Ge", "Ge"], "positions_A": [[0.02, 0.0, 0.694], [1.998, 0.0, 1.997], [1.998, 1.978, 3.301], [0.02, 1.983, 4.633], [0.005, 0.0, 5.992], [1.998, 0.0, 7.323], [1.998, 1.993, 8.654], [0.015, 1.977, 10.013], [7.988, 3.995, 0.665], [1.998, 3.995, 1.992], [1.998, 6.012, 3.301], [0.02, 6.008, 4.633], [0.116, 3.995, 5.899], [1.998, 3.995, 7.32], [1.998, 5.997, 8.654], [0.015, 6.013, 10.013], [3.975, 0.0, 0.694], [5.993, 0.0, 2.002], [5.993, 2.0, 3.329], [3.975, 1.983, 4.633], [3.991, 0.0, 5.992], [5.993, 0.0, 7.326], [5.993, 1.881, 8.747], [3.98, 1.977, 10.013], [3.997, 3.995, 0.665], [5.993, 3.995, 1.997], [5.993, 5.991, 3.329], [3.975, 6.008, 4.633], [3.879, 3.995, 5.899], [5.993, 3.995, 7.323], [5.993, 6.109, 8.747], [3.98, 6.013, 10.013], [0.02, 0.0, 11.345], [1.998, 0.0, 12.649], [1.998, 1.978, 13.952], [0.02, 1.983, 15.285], [7.988, 3.995, 11.317], [1.998, 3.995, 12.644], [1.998, 6.012, 13.952], [0.02, 6.008, 15.285], [3.975, 0.0, 11.345], [5.993, 0.0, 12.654], [5.993, 2.0, 13.981], [3.975, 1.983, 15.285], [3.997, 3.995, 11.317], [5.993, 3.995, 12.649], [5.993, 5.991, 13.981], [3.975, 6.008, 15.285], [7.985, 0.009, 16.689], [1.97, 0.006, 18.059], [2.013, 1.993, 19.495], [7.963, 1.998, 20.885], [7.986, 0.005, 22.252], [1.973, 0.009, 23.618], [1.983, 1.993, 25.042], [7.99, 1.969, 26.469], [7.985, 3.986, 16.689], [1.997, 3.99, 18.083], [1.984, 5.998, 19.472], [7.989, 5.993, 20.909], [7.986, 3.99, 22.252], [1.969, 3.986, 23.624], [1.987, 5.997, 25.036], [7.986, 6.021, 26.475], [4.0, 0.004, 16.68], [6.02, 0.032, 18.084], [5.979, 1.993, 19.494], [4.022, 1.993, 20.834], [4.001, 0.032, 22.229], [6.018, 0.004, 23.624], [6.007, 1.993, 25.043], [3.995, 1.997, 26.43], [3.999, 3.991, 16.68], [5.992, 3.963, 18.107], [6.006, 5.997, 19.472], [3.996, 5.997, 20.855], [4.0, 3.963, 22.229], [6.022, 3.991, 23.631], [6.003, 5.997, 25.036], [3.999, 5.993, 26.436], [7.985, 0.009, 27.854], [1.97, 0.006, 29.224], [2.013, 1.993, 30.66], [7.963, 1.998, 32.05], [7.985, 3.986, 27.854], [1.997, 3.99, 29.248], [1.984, 5.998, 30.637], [7.989, 5.993, 32.074], [4.0, 0.004, 27.845], [6.02, 0.032, 29.249], [5.979, 1.993, 30.659], [4.022, 1.993, 31.998], [3.999, 3.991, 27.845], [5.992, 3.963, 29.272], [6.006, 5.997, 30.637], [3.996, 5.997, 32.02]]}, "superlattice_after_relaxing": {"cell_A": [[7.99, 0.0, 0.0], [0.0, 7.99, 0.0], [0.0, 0.0, 32.725]], "symbols": ["Si", "Si", "Si", "Si", "Si", "Si", "Si", "Si", "Si", "Si", "Si", "Si", "Si", "Si", "Si", "Si", "Si", "Si", "Si", "Si", "Si", "Si", "Si", "Si", "Si", "Si", "Si", "Si", "Si", "Sn", "Si", "Si", "Si", "Si", "Si", "Si", "Si", "Si", "Si", "Si", "Si", "Si", "Si", "Si", "Si", "Si", "Si", "Si", "Si", "Ge", "Ge", "Ge", "Si", "Ge", "Ge", "Ge", "Ge", "Ge", "Ge", "Ge", "Si", "Ge", "Ge", "Ge", "Ge", "Ge", "Si", "Si", "Ge", "Ge", "Ge", "Ge", "Ge", "Ge", "Ge", "Ge", "Ge", "Ge", "Ge", "Ge", "Si", "Ge", "Ge", "Ge", "Ge", "Ge", "Ge", "Ge", "Ge", "Ge", "Si", "Si", "Ge", "Ge", "Ge", "Ge"], "positions_A": [[-0.016, 0.006, 0.694], [2.003, 0.011, 1.957], [1.999, 1.968, 3.304], [0.025, 1.978, 4.643], [0.006, -0.003, 6.0], [1.997, -0.001, 7.332], [1.997, 1.994, 8.659], [0.021, 1.974, 10.023], [7.983, 3.988, 0.713], [2.005, 3.983, 2.005], [2.005, 6.022, 3.283], [0.027, 6.012, 4.628], [0.121, 3.998, 5.899], [1.996, 3.996, 7.325], [1.997, 5.997, 8.66], [0.02, 6.016, 10.021], [4.013, 0.031, 0.672], [5.989, 0.005, 2.025], [5.991, 1.998, 3.354], [3.971, 1.977, 4.646], [3.989, -0.001, 6.005], [5.993, -0.002, 7.337], [5.993, 1.879, 8.76], [3.974, 1.976, 10.025], [4.003, 3.964, 0.679], [5.987, 3.99, 2.025], [5.986, 5.993, 3.343], [3.969, 6.013, 4.64], [3.874, 3.996, 5.903], [5.993, 3.997, 7.329], [5.992, 6.112, 8.761], [3.974, 6.015, 10.023], [0.031, -0.001, 11.361], [1.997, -0.003, 12.699], [1.994, 2.004, 13.982], [-0.006, 1.976, 15.289], [7.991, 3.997, 11.316], [1.991, 3.999, 12.652], [1.992, 5.987, 13.999], [-0.011, 6.014, 15.312], [3.963, -0.002, 11.361], [5.992, -0.001, 12.641], [5.995, 1.995, 13.96], [3.999, 2.002, 15.274], [3.993, 3.997, 11.325], [5.998, 3.997, 12.642], [5.997, 5.996, 13.967], [4.005, 5.988, 15.286], [7.982, 0.012, 16.636], [1.968, 0.008, 18.021], [2.013, 1.993, 19.465], [7.964, 1.997, 20.863], [7.988, 0.005, 22.234], [1.973, 0.008, 23.606], [1.983, 1.993, 25.036], [7.991, 1.969, 26.473], [7.978, 3.983, 16.644], [1.995, 3.989, 18.047], [1.982, 5.999, 19.439], [7.99, 5.994, 20.885], [7.987, 3.991, 22.233], [1.969, 3.987, 23.612], [1.987, 5.997, 25.03], [7.987, 6.02, 26.479], [4.002, 0.006, 16.635], [6.021, 0.035, 18.049], [5.98, 1.992, 19.469], [4.022, 1.993, 20.81], [4.0, 0.031, 22.211], [6.019, 0.004, 23.612], [6.008, 1.993, 25.037], [3.994, 1.996, 26.429], [4.006, 3.99, 16.645], [5.994, 3.962, 18.082], [6.007, 5.999, 19.444], [3.995, 5.998, 20.828], [4.001, 3.965, 22.21], [6.024, 3.991, 23.619], [6.003, 5.997, 25.032], [3.998, 5.994, 26.435], [7.987, 0.008, 27.868], [1.975, 0.005, 29.243], [2.022, 1.993, 30.685], [7.956, 2.001, 32.055], [7.987, 3.986, 27.867], [2.003, 3.99, 29.266], [1.994, 5.997, 30.663], [7.983, 5.988, 32.08], [3.999, 0.004, 27.85], [6.015, 0.032, 29.262], [5.97, 1.996, 30.673], [4.029, 1.994, 32.045], [3.998, 3.991, 27.847], [5.986, 3.963, 29.281], [5.996, 5.993, 30.652], [4.002, 5.995, 32.071]]}, "run_times": ["r²SCAN+rVV10 relaxation of a strained layer in VASP, 2 runs (32 atoms): 864 to 1,433 s each on 16 vCPUs (AMD EPYC, Intel Xeon).", "r²SCAN and HSE06 levels of a strained layer in VASP, 2 runs (32 atoms): 339 to 3,669 s each on 16 vCPUs (AMD EPYC, Intel Xeon).", "r²SCAN levels of a strained layer, without and with spin–orbit coupling, in VASP, 2 runs (32 atoms): 211 to 1,397 s each on 16 vCPUs (AMD EPYC).", "r²SCAN relaxation of the superlattice in VASP (96 atoms): 825 s on 60 vCPUs (AMD EPYC)."]}